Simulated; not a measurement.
{"formula": "CuTaF6", "space_group": "I4/m", "property": "band gap", "method": {"name": "HSE06, without phonons or spin–orbit coupling, but for the values that name the coupling", "program": "dft", "known_error": "In our tests on nine compounds of Cu with an early transition metal, HSE06 was usually too wide, by 0.3 eV on average, and in two such oxides of Ag it was within 0.25."}, "notes": ["The change that spin–orbit coupling makes to the gap is from HSE06 made self-consistent with it.", "Coordinates of k are in the reciprocal axes of the conventional cell."], "values": {"band_gap_eV": 2.87, "gap_type": "direct", "valence_top_at": "zone-boundary point k = (0.5, 0, 0.5)", "conduction_bottom_at": "zone-boundary point k = (0.5, 0, 0.5)", "least_direct_gap_eV": 2.87, "band_gap_with_spin_orbit_eV": 2.7, "least_direct_gap_with_spin_orbit_eV": 2.7}, "structure": {"cell": {"a": 5.615, "c": 8.192}, "sites": [["Cu", "2a", 0, 0, 0], ["Ta", "2b", 0, 0, 0.5], ["F", "4e", 0, 0, 0.2666], ["F", "8h", 0.2072, 0.3252, 0]], "relaxed_in": "r²SCAN", "starting_structure": "a calculated one, made by putting other elements into a structure from the Materials Project or the Crystallography Open Database and relaxing it with the learned potential PET-OMat"}, "ground_state": {"method": "r²SCAN", "program": "dft", "energy_above_hull_meV_per_atom": 67, "band_gap_eV": 1.33, "band_gap_with_spin_orbit_eV": 1.17, "magnetic_order": "none"}, "notes_on_the_results": {"notes": ["The remaining notes are on the crystal's structure and ground state.", "The crystal's relaxation began in space group C2/m with 8 atoms in the primitive cell, and ended within 0.03 Å of the higher symmetry of space group I4/m."]}, "run_times": {"this_property": ["HSE06 single point with band energies, 2 runs (8 atoms): 7 s (3×3×3 k-mesh, bands at 2 k-points) and 15 s (5×5×5 k-mesh, bands at 9 k-points) on 16 vCPUs (AMD EPYC).", "HSE06+SOC single point with band energies (8 atoms, 3×3×3 k-mesh, bands at 2 k-points): 29 s on 16 vCPUs (AMD EPYC).", "Together these used 14 vCPU-minutes."]}}